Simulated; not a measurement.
{"formula": "La3Cu2Au3", "space_group": "Cmcm", "property": "optical response and colour of a metal", "method": {"name": "r²SCAN", "program": "dft", "known_error": "In our tests on 21 metals, its reflectance near 633 nm missed the measured one by 4 percentage points in the median, but by 19 to 28 in copper, TiN and AuAl₂, and in an earlier test by 38 in VN."}, "notes": ["The spectrum is that of independent particles, without local fields or spin–orbit coupling. The free electrons' damping isn't calculated, but taken as 0.1 eV. The transitions between bands are smeared by 0.1 eV, and their lifetimes, which would smooth peaks and dips, are left out.", "A reflectance is a flat surface's at normal incidence, and the colour is that of its mirror reflection in daylight. They and ε are means over polarisations. The film is free-standing and has that mean ε, and the sunlight is AM1.5G. The sphere is far smaller than the wavelength, and a value for a range is a mean over photon energy.", "r²SCAN puts the filled d bands of Cu and Au too high, so any transitions from them begin too low, in a true metal by some tenths of an eV. r²SCAN misplaces the f levels of La, so the transitions from or to them are unreliable.", "The lowest plasmon is taken as the first energy at which ε₁ rises through zero with an ε₂ under 2, or under 5 if that zero is sharp. The strongest peak of energy loss can lie far higher. Over 8 eV ε₁ often grazes zero, so the plasmon can be many eV wide, and another zero could have counted. Its energy hasn't been tested against measurement."], "values": {"unscreened_plasma_energy_of_free_electrons_eV": 3.01, "least_unscreened_plasma_energy_over_polarisations_eV": 2.48, "polarisation_of_plasmon_and_onset": "along a", "lowest_plasmon_eV": 11.65, "interband_onset_eV": null, "reflectance_percent": {"450 nm": 43, "550 nm": 54, "633 nm": 62, "650 nm": 63}, "permittivity_at_633_nm": {"ε1": -8.1, "ε2": 12}, "interband_ε2": {"0.5 eV": 94, "0.75 eV": 63, "1 eV": 47, "1.25 eV": 31, "1.5 eV": 20, "2 eV": 11, "3 eV": 8.9, "5 eV": 6.4}, "plasmonic_quality_−ε1/ε2_at_633_nm": 0.68, "colour_CIELAB": {"L*": 79, "a*": 4, "b*": 11, "C*": 12}, "sunlight_absorbed_by_an_opaque_piece_percent": 37, "daylight_through_a_10_nm_film_percent": 40, "width_of_hyperbolic_range_eV": 0.0, "absorption_of_a_small_sphere_in_water_um2_per_um3": {"400 to 700 nm": 26, "700 to 1350 nm": 4.8}, "mean_interband_ε2_from_800_to_2500_nm": 48}, "structure": {"cell": {"a": 4.442, "b": 10.84, "c": 15.738}, "sites": [["La", "4c", 0, 0.1296, 0.25], ["La", "8f", 0, 0.399, 0.096], ["Cu", "8f", 0, 0.3006, 0.6095], ["Au", "4c", 0, 0.8406, 0.25], ["Au", "8f", 0, 0.1115, 0.0492]], "relaxed_in": "r²SCAN", "starting_structure": "a calculated one from the Alexandria database"}, "ground_state": {"method": "r²SCAN", "program": "dft", "energy_above_hull_meV_per_atom": 31, "magnetic_order": "none"}, "notes_on_the_results": {"notes": ["The free electrons' plasma energy is 3.01 eV (3.6 along a, 2.5 along b and 2.8 along c). The plasmon is given for light polarised along a, where the crystal conducts best. That polarisation's ε₁ first rises through zero at 3.95 eV, but with an ε₂ of 4.7 that is too damped to count as a plasmon. With such a loss a zero counts only if its width is under a fifth of its energy, and this one's width is 2.89 eV. The lowest zero that is sharp, or has little loss, is the plasmon at 11.65 eV.", "Up to 8 eV, the mean ε₂ of the transitions between bands has a local peak of 6.9 at 5.7 eV. For light polarised along a, the ε₂ of the transitions between bands is already over 1 at 0.3 eV, the lowest energy that is looked at, so no onset is given. A clear window, in which it stays under 1 just above the plasmon, is looked for only where the plasmon lies under 5 eV.", "At 633 nm, depending on the polarisation, it reflects 65% along a, 63% along b and 58% along c, a contrast of 7 points.", "The absorption of a small sphere of it in water has no strong, clear peak between 0.5 and 5 eV, but rises to 58 μm² per μm³ by 5 eV. The sphere's plasmon needs ε₁ near −3.5 and a small ε₂.", "From 5.04 eV to 5.83 eV, ε₁ is negative for one polarisation and positive for another, and that is the widest of several such stretches. But to count as hyperbolic it has to be larger in size than ε₂ in both, and no such range is 0.05 eV wide. Within that stretch it comes nearest at 5.67 eV, where ε is −0.68 + 7.2i along a, −0.65 + 6.5i along b and 0.68 + 6.9i along c."]}, "run_times": {"this_property": ["r²SCAN single point with independent-particle optics (16 atoms, 160 k-points, 40-point k-mesh for the optics, 308 bands, k·p interpolation between the k-points): 8.3 min on 4 vCPUs (Intel Xeon)."]}}